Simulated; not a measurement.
{"formula": "CaRhIrAs2", "space_group": "I-4m2", "property": "optical response and colour of a metal", "method": {"name": "r²SCAN", "program": "dft", "known_error": "In our tests on 21 metals, its reflectance near 633 nm missed the measured one by 4 percentage points in the median, but by 19 to 28 in copper, TiN and AuAl₂, and in an earlier test by 38 in VN."}, "notes": ["The spectrum is that of independent particles, without local fields or spin–orbit coupling. The free electrons' damping isn't calculated, but taken as 0.1 eV. The transitions between bands are smeared by 0.1 eV, and their lifetimes, which would smooth peaks and dips, are left out.", "A reflectance is a flat surface's at normal incidence, and the colour is that of its mirror reflection in daylight. They and ε are means over polarisations. The film is free-standing and has that mean ε, and the sunlight is AM1.5G. The sphere is far smaller than the wavelength, and a value for a range is a mean over photon energy.", "The lowest plasmon is taken as the first energy at which ε₁ rises through zero with an ε₂ under 2, or under 5 if that zero is sharp. The strongest peak of energy loss can lie far higher."], "structure": {"cell": {"a": 4.021, "c": 11.62}, "sites": [["Ca", "2a", 0, 0, 0], ["Rh", "2c", 0, 0.5, 0.25], ["Ir", "2d", 0, 0.5, 0.75], ["As", "4e", 0, 0, 0.3707]], "relaxed_in": "r²SCAN", "starting_structure": "a calculated one from the Alexandria database"}, "values": {"unscreened_plasma_energy_of_free_electrons_eV": 4.22, "least_unscreened_plasma_energy_over_polarisations_eV": 4.03, "polarisation_of_plasmon_and_onset": "along c", "lowest_plasmon_eV": 7.01, "interband_onset_eV": null, "reflectance_percent": {"450 nm": 41, "550 nm": 43, "633 nm": 48, "650 nm": 48}, "permittivity_at_633_nm": {"ε1": 3.4, "ε2": 14}, "interband_ε2": {"0.5 eV": 54, "0.75 eV": 36, "1 eV": 20, "1.25 eV": 14, "1.5 eV": 14, "2 eV": 14, "3 eV": 13, "5 eV": 7.6}, "colour_CIELAB": {"L*": 73, "a*": 1, "b*": 3, "C*": 3}, "sunlight_absorbed_by_an_opaque_piece_percent": 47, "daylight_through_a_10_nm_film_percent": 33, "width_of_hyperbolic_range_eV": 0.0, "absorption_of_a_small_sphere_in_water_um2_per_um3": {"400 to 700 nm": 19, "700 to 1350 nm": 7.3}, "mean_interband_ε2_from_800_to_2500_nm": 26}, "ground_state": {"method": "r²SCAN", "program": "dft", "energy_above_hull_meV_per_atom": 73, "magnetic_order": "none"}, "notes_on_the_results": {"notes": ["The free electrons' plasma energy is 4.22 eV (4.0 across c and 4.6 along c). The plasmon is given for light polarised along c, where the crystal conducts best. That polarisation's ε₁ first rises through zero at 2.63 eV, but with an ε₂ of 4.4 that is too damped to count as a plasmon. With such a loss a zero counts only if its width is under a fifth of its energy, and this one's width is 0.61 eV. The lowest zero that is sharp, or has little loss, is the plasmon at 7.01 eV. By axis, the lowest plasmons are: none under 8 eV (a zero at 1.11 eV is too damped) across c and 7.01 eV (a zero at 2.63 eV is too damped) along c.", "Up to 8 eV, the mean ε₂ of the transitions between bands has local peaks of 55 at 0.5 eV and 11 at 4.2 eV. For light polarised along c, the ε₂ of the transitions between bands is already over 1 at 0.3 eV, the lowest energy that is looked at, so no onset is given. A clear window, in which it stays under 1 just above the plasmon, is looked for only where the plasmon lies under 5 eV.", "At 633 nm, by axis, ε is 7.0 + 17i across c and −3.8 + 7.3i along c. Depending on the polarisation, it reflects 46% across c and 51% along c, a contrast of 5 points.", "Between 0.5 and 5 eV, a small sphere of it in water absorbs with its most prominent peak at 2.55 eV, where its cross-section for each volume is 23 μm² per μm³ and ε is −1.2 + 4.8i for the polarisation that absorbs most. By 5 eV that cross-section has risen further, to 65. The sphere's plasmon needs ε₁ near −3.5 and a small ε₂.", "From 1.11 eV to 2.62 eV, ε₁ is negative for one polarisation and positive for another, and that is the widest of several such stretches. But to count as hyperbolic it has to be larger in size than ε₂ in both, and no such range is 0.05 eV wide. Within that stretch it comes nearest at 1.84 eV, where ε is 7.8 + 15i across c and −5.2 + 7.8i along c."]}, "run_times": {"this_property": ["r²SCAN single point with independent-particle optics (5 atoms, 800 k-points, 400-point k-mesh for the optics, 81 bands, k·p interpolation between the k-points): 69 s on 4 vCPUs (AMD EPYC)."]}}